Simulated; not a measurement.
{"material": "amorphous SiO₂/largely crystalline HfO₂ with an oxide layer of Ce, at 10.9×10¹⁴ cations/cm²", "family": "thinner and thicker dipole layers between amorphous silica and largely crystalline hafnia", "design": {"dopant": "Ce", "codopant": null, "share": 50, "cations": 12}, "added_cations_1e14_per_cm2": {"Ce": 10.88}, "method": "Learned potentials made this structure. NEP89 quenched the two films, and PET-MAD relaxed them, and then, with every mass set to 25 u, melted the middle of the stack at 5000 K, held it at 3200 K for 4.5 ps, cooled it to 1400 K in 9 ps and then to 100 K, and relaxed it. r²SCAN at 500 eV (PAW, Γ point, dipole correction) then relaxed it for up to 12 steps, towards 0.12 eV/Å. Atoms tagged 0 stayed where the potentials put them, and those tagged 2 moved as one body. The undoped stacks' and crystalline oxides' values were calculated beforehand in the DFT code, with the same PAW files. A threshold shift is the vacuum step of a blank, which is the same stack with a layer of HfO₂, less this stack's. The blank's layer has as many cations as this one. What HSE06 adds to the blank is taken from a blank with eight. No cell was tested for whether bonds still join the silica to the hafnia.", "check_against_measurements": "At this dose the method failed its check. With La, Al and Y, mean shifts from the blank were 0.37 V off, where predicting no shift gives 0.29, though the three came out in the measured order. From the stack with no layer, which wasn't the check's zero, they were 0.20 V off. The measured values were interpolated or scaled from other doses, and the other elements and quantities are unchecked at this one. No measured shift was compared for Ce.", "limits": "There is no silicon channel, gate metal or fixed charge, and the layer was put at the interface by hand. The potentials have no explicit long-range electrostatics. PET-MAD's energies favour large dipoles more than r²SCAN's do, so it probably exaggerates differences between layers. The slab's free faces can set its gap. The melt's height is fixed by an assumed volume for each oxide, which the added thickness mostly repeats.", "note": "This is one small glass. Its step scatters from glass to glass by 0.6 to 1.2 V, depending on the layer, so only the mean of many is a prediction. A state's shares are as the DFT code divides it among the atoms, and another division would give other shares.", "zero_of_the_shifts": "The blank only adds HfO₂ to HfO₂, which should shift nothing, yet its vacuum step lies 0.41 ± 0.05 V from that of the stack with no layer, for an unknown cause. So the zero of these shifts is unsure by about that much, and those from the blank were mostly more negative than the measured ones.", "threshold_shift_of_all_cells_V": {"mean": -0.742, "standard_error": 0.063, "cells": 125, "mean_from_the_stack_with_no_layer": -0.341}, "r2SCAN": {"vacuum_step_hafnia_less_silica_eV": -1.139, "slab_gap_eV": 1.787, "highest_filled_state_shares": {"O": 0.8, "Si": 0.01, "Hf": 0.0, "Ce": 0.19}, "lowest_empty_state_shares": {"O": 0.03, "Si": 0.0, "Hf": 0.0, "Ce": 0.96}, "threshold_shift_V": -0.948, "largest_force_left_eV_per_angstrom": 0.12, "dopants": {"Ce": {"effective_coordination_number": 4.92, "oxygen_bond_angstrom": 2.225, "share_of_its_oxygens_on_Si": 0.45, "share_of_its_oxygens_on_Hf": 0.32}}, "Si_O_Si_bridges": 39, "oxygens_on_one_Si": 18, "O_O_bonds": 0}, "structure_from_the_learned_potentials": {"cell_angstrom": [10.5, 10.5, 31.0], "elements": "O O Si O Si O O O O O Si Si O O O O O O O Si O O Si O O O O O Si O O O O Si O Si O Si O O Si O O O Si O O O Si O Si Si Si Si Si O O O O O O O O O Si Si Si Si O Si O Si O O O Hf O O O O O O O Hf Hf O O O O O Hf Hf O O O O O O Hf Hf O O Hf O Hf O O Hf Hf O Hf Hf O O Hf O Hf O O Hf O O O O O O Hf O Hf O O Hf O O O Hf O Hf Hf O O Hf Hf O O Ce O Ce Ce O Ce O O O Ce Ce O O Ce O O Ce O O Ce Ce Ce O O O O O O O O O O Ce O O", "tags": "111011001000011111000100110010101011101010011011010000000011000001111111212212121112222111212211112111111221122112221222212122221122111211222112111111111111111111111111111111111111", "positions_angstrom": [[8.081, 3.993, 16.548], [10.139, 4.31, 9.47], [1.309, 0.697, 9.334], [2.556, 7.418, 8.768], [9.918, 4.027, 11.116], [8.917, 2.354, 10.867], [2.048, 0.667, 7.941], [3.734, 3.728, 6.007], [1.474, 9.651, 9.892], [0.396, 8.59, 7.723], [4.088, 7.032, 8.418], [5.14, 9.681, 6.888], [4.251, 5.845, 7.33], [2.982, 6.084, 16.177], [3.383, 3.261, 11.868], [3.524, 5.41, 13.321], [0.219, 7.39, 10.048], [6.501, 9.162, 14.944], [7.866, 5.01, 7.618], [4.957, 4.532, 6.692], [5.914, 10.472, 8.09], [8.084, 0.077, 9.531], [1.022, 4.642, 8.581], [4.654, 8.32, 7.628], [2.194, 1.666, 10.271], [0.938, 8.635, 15.944], [7.579, 8.41, 7.919], [7.849, 2.363, 8.358], [2.107, 3.176, 10.917], [9.134, 9.117, 5.846], [0.65, 3.038, 11.677], [1.551, 3.405, 7.669], [6.989, 4.337, 9.958], [1.189, 8.236, 9.071], [4.253, 8.169, 17.263], [0.274, 6.99, 11.636], [4.802, 8.185, 12.047], [7.139, 3.821, 8.438], [4.372, 3.132, 14.331], [9.204, 5.132, 5.475], [4.299, 4.027, 12.993], [6.347, 9.361, 5.813], [3.873, 10.435, 6.215], [2.132, 4.437, 9.814], [0.91, 10.104, 15.195], [7.524, 7.031, 5.732], [6.811, 6.517, 11.464], [0.497, 5.356, 15.455], [2.306, 0.413, 6.357], [5.674, 5.891, 16.649], [7.704, 5.474, 6.07], [7.001, 9.549, 8.913], [0.225, 5.644, 5.863], [2.143, 3.384, 6.127], [7.676, 8.526, 6.293], [5.615, 3.677, 7.909], [6.231, 4.824, 5.663], [2.024, 1.841, 5.624], [4.85, 6.677, 9.772], [10.308, 1.189, 9.023], [0.423, 7.21, 5.407], [0.58, 5.734, 7.457], [1.295, 9.807, 5.692], [1.266, 4.502, 5.298], [0.193, 8.676, 6.132], [5.667, 7.534, 10.882], [7.002, 4.863, 11.48], [8.778, 1.546, 9.464], [4.652, 0.297, 13.824], [6.056, 0.213, 14.663], [6.403, 8.778, 10.173], [4.27, 6.531, 17.054], [9.166, 6.888, 23.867], [2.195, 0.103, 20.064], [7.416, 9.641, 25.641], [5.668, 8.352, 25.261], [3.99, 0.282, 21.938], [2.17, 4.368, 23.677], [8.569, 9.858, 12.728], [3.92, 1.958, 25.699], [7.454, 8.29, 21.664], [4.71, 3.185, 17.374], [3.809, 5.874, 18.474], [9.172, 3.11, 25.265], [0.417, 0.524, 24.166], [5.674, 4.36, 23.68], [0.422, 1.958, 25.694], [2.226, 7.947, 19.938], [0.455, 0.247, 21.991], [9.296, 8.163, 19.91], [9.166, 8.353, 25.259], [9.227, 9.513, 21.541], [3.913, 9.643, 25.635], [7.417, 7.201, 25.687], [3.841, 2.98, 21.745], [5.525, 7.931, 19.988], [3.884, 8.223, 21.863], [7.36, 0.263, 22.052], [7.418, 5.769, 24.161], [7.279, 1.465, 20.273], [5.55, 2.698, 19.996], [10.421, 2.482, 18.22], [5.641, 9.316, 21.591], [7.542, 3.021, 21.532], [2.142, 9.314, 21.62], [3.915, 7.203, 25.687], [3.918, 4.398, 25.633], [2.038, 3.934, 21.476], [0.504, 1.367, 19.795], [0.413, 9.644, 25.631], [3.916, 5.772, 24.161], [7.46, 6.942, 20.154], [7.4, 5.54, 22.061], [7.422, 1.956, 25.702], [3.918, 0.524, 24.173], [0.419, 4.399, 25.628], [3.884, 6.721, 20.332], [5.672, 9.611, 23.682], [2.168, 6.891, 23.863], [5.672, 3.107, 25.267], [2.17, 1.639, 23.879], [0.159, 2.976, 21.213], [5.667, 6.885, 23.87], [0.424, 8.212, 21.792], [2.165, 9.614, 23.677], [9.17, 4.364, 23.677], [2.171, 3.11, 25.263], [5.671, 1.636, 23.886], [3.902, 1.447, 20.198], [3.998, 5.492, 21.929], [9.168, 1.639, 23.881], [7.419, 0.522, 24.174], [0.376, 5.473, 22.04], [5.964, 5.376, 19.975], [2.09, 3.257, 16.54], [2.167, 8.355, 25.256], [5.792, 0.077, 19.946], [5.649, 4.107, 21.55], [0.417, 5.774, 24.155], [7.422, 4.397, 25.635], [9.162, 9.614, 23.68], [9.127, 4.309, 21.618], [0.38, 6.786, 20.282], [0.418, 7.203, 25.683], [1.961, 5.348, 20.084], [8.953, 5.0, 14.808], [7.992, 10.134, 17.48], [9.262, 1.126, 13.244], [6.309, 4.214, 17.905], [9.102, 5.558, 20.048], [2.299, 9.483, 17.91], [3.171, 8.345, 14.35], [5.789, 4.22, 12.323], [9.499, 2.773, 14.575], [7.744, 7.96, 13.602], [1.523, 4.789, 17.57], [0.418, 6.694, 18.194], [7.28, 1.177, 14.234], [3.163, 9.475, 12.759], [9.908, 0.206, 15.45], [2.256, 2.611, 19.817], [3.764, 1.922, 15.962], [9.55, 7.356, 12.625], [8.538, 4.518, 11.988], [8.946, 1.849, 16.793], [9.42, 8.326, 17.322], [6.054, 9.454, 17.711], [5.66, 0.682, 16.203], [0.325, 5.379, 11.733], [7.317, 5.924, 14.026], [1.635, 7.64, 12.277], [7.424, 7.596, 18.201], [2.096, 0.366, 16.039], [8.869, 7.4, 15.541], [3.857, 0.459, 18.181], [9.115, 0.574, 20.178], [1.172, 10.345, 13.605], [2.005, 6.512, 14.271], [7.581, 2.25, 18.442], [0.384, 10.186, 18.315]]}, "structure_after_r2SCAN": {"cell_angstrom": [10.5, 10.5, 31.0], "elements": "O O Si O Si O O O O O Si Si O O O O O O O Si O O Si O O O O O Si O O O O Si O Si O Si O O Si O O O Si O O O Si O Si Si Si Si Si O O O O O O O O O Si Si Si Si O Si O Si O O O Hf O O O O O O O Hf Hf O O O O O Hf Hf O O O O O O Hf Hf O O Hf O Hf O O Hf Hf O Hf Hf O O Hf O Hf O O Hf O O O O O O Hf O Hf O O Hf O O O Hf O Hf Hf O O Hf Hf O O Ce O Ce Ce O Ce O O O Ce Ce O O Ce O O Ce O O Ce Ce Ce O O O O O O O O O O Ce O O", "tags": "111011001000011111000100110010101011101010011011010000000011000001111111212212121112222111212211112111111221122112221222212122221122111211222112111111111111111111111111111111111111", "positions_angstrom": [[8.242, 4.389, 16.357], [10.141, 4.339, 9.466], [1.308, 0.703, 9.328], [2.556, 7.418, 8.768], [9.978, 4.117, 11.106], [8.921, 2.346, 10.86], [2.048, 0.667, 7.941], [3.734, 3.728, 6.007], [1.482, 9.66, 9.883], [0.396, 8.59, 7.723], [4.088, 7.032, 8.418], [5.14, 9.681, 6.888], [4.251, 5.845, 7.33], [3.101, 6.44, 15.999], [3.426, 3.299, 11.816], [3.56, 5.528, 13.164], [0.164, 7.418, 10.019], [6.557, 9.51, 14.92], [7.866, 5.01, 7.618], [4.957, 4.532, 6.692], [5.914, 10.472, 8.09], [8.098, 0.067, 9.52], [1.022, 4.642, 8.581], [4.654, 8.32, 7.628], [2.194, 1.669, 10.278], [1.027, 8.959, 15.796], [7.579, 8.41, 7.919], [7.849, 2.363, 8.358], [2.137, 3.198, 10.891], [9.134, 9.117, 5.846], [0.675, 3.095, 11.663], [1.551, 3.405, 7.669], [7.026, 4.328, 9.949], [1.189, 8.236, 9.071], [4.267, 8.643, 17.054], [0.278, 7.07, 11.614], [4.904, 8.148, 12.104], [7.139, 3.821, 8.438], [4.452, 3.279, 14.242], [9.204, 5.132, 5.475], [4.336, 4.141, 12.899], [6.347, 9.361, 5.813], [3.873, 10.435, 6.215], [2.14, 4.46, 9.8], [0.999, 10.379, 14.968], [7.524, 7.031, 5.732], [6.921, 6.563, 11.335], [0.58, 5.77, 15.359], [2.306, 0.413, 6.357], [5.75, 6.387, 16.542], [7.704, 5.474, 6.07], [7.001, 9.549, 8.913], [0.225, 5.644, 5.863], [2.143, 3.384, 6.127], [7.676, 8.526, 6.293], [5.615, 3.677, 7.909], [6.231, 4.824, 5.663], [2.024, 1.841, 5.624], [4.84, 6.691, 9.783], [10.313, 1.204, 9.027], [0.423, 7.21, 5.407], [0.58, 5.734, 7.457], [1.295, 9.807, 5.692], [1.266, 4.502, 5.298], [0.193, 8.676, 6.132], [5.691, 7.536, 10.873], [7.057, 4.924, 11.434], [8.773, 1.541, 9.457], [4.878, 0.434, 13.368], [6.089, 0.522, 14.455], [6.356, 8.821, 10.169], [4.329, 7.002, 16.904], [9.169, 7.378, 23.646], [2.203, 0.582, 19.85], [7.42, 10.131, 25.42], [5.672, 8.842, 25.04], [4.004, 0.779, 21.716], [2.174, 4.858, 23.456], [8.549, 9.99, 12.649], [3.923, 2.448, 25.479], [7.46, 8.772, 21.452], [4.645, 3.769, 17.302], [3.778, 6.425, 18.316], [9.176, 3.599, 25.044], [0.421, 1.014, 23.946], [5.677, 4.85, 23.46], [0.425, 2.448, 25.473], [2.21, 8.451, 19.751], [0.463, 0.751, 21.759], [9.302, 8.634, 19.713], [9.17, 8.843, 25.039], [9.214, 9.98, 21.328], [3.917, 10.132, 25.414], [7.421, 7.69, 25.467], [3.851, 3.482, 21.521], [5.528, 8.364, 19.821], [3.874, 8.725, 21.675], [7.345, 0.748, 21.825], [7.421, 6.259, 23.94], [7.282, 1.92, 20.035], [5.576, 3.137, 19.821], [10.379, 2.982, 18.141], [5.648, 9.8, 21.373], [7.585, 3.506, 21.256], [2.138, 9.813, 21.417], [3.918, 7.692, 25.466], [3.921, 4.887, 25.412], [2.045, 4.422, 21.284], [0.514, 1.838, 19.666], [0.417, 10.133, 25.411], [3.92, 6.261, 23.94], [7.462, 7.41, 19.953], [7.408, 6.031, 21.834], [7.425, 2.446, 25.481], [3.922, 1.014, 23.952], [0.423, 4.889, 25.408], [3.856, 7.237, 20.17], [5.675, 10.101, 23.462], [2.172, 7.38, 23.642], [5.676, 3.596, 25.047], [2.174, 2.128, 23.658], [0.174, 3.463, 21.049], [5.671, 7.374, 23.65], [0.424, 8.711, 21.603], [2.169, 10.104, 23.456], [9.174, 4.853, 23.457], [2.174, 3.6, 25.042], [5.674, 2.125, 23.665], [3.902, 1.951, 19.992], [4.036, 5.98, 21.716], [9.172, 2.129, 23.66], [7.423, 1.011, 23.953], [0.37, 5.977, 21.826], [6.061, 5.791, 19.699], [1.965, 3.643, 16.426], [2.17, 8.844, 25.036], [5.814, 0.513, 19.693], [5.686, 4.59, 21.312], [0.42, 6.263, 23.934], [7.426, 4.887, 25.415], [9.165, 10.104, 23.46], [9.139, 4.794, 21.398], [0.372, 7.284, 20.098], [0.422, 7.693, 25.462], [1.964, 5.84, 19.902], [9.102, 5.272, 14.533], [8.054, 10.594, 17.198], [9.284, 1.32, 13.1], [6.437, 4.616, 17.664], [9.117, 6.029, 19.809], [2.294, 9.909, 17.731], [3.19, 8.674, 14.191], [5.828, 4.322, 12.257], [9.609, 3.025, 14.484], [7.673, 8.186, 13.502], [1.608, 5.297, 17.444], [0.478, 7.21, 18.012], [7.344, 1.477, 14.089], [3.29, 9.701, 12.535], [9.981, 0.444, 15.236], [2.247, 3.104, 19.629], [3.691, 2.373, 16.015], [9.622, 7.398, 12.682], [8.581, 4.547, 11.96], [9.117, 2.223, 16.615], [9.449, 8.763, 17.066], [6.113, 9.912, 17.455], [5.539, 1.04, 15.92], [0.358, 5.45, 11.728], [7.358, 6.11, 13.918], [1.678, 7.752, 12.119], [7.434, 8.128, 18.004], [2.14, 0.712, 15.801], [8.865, 7.733, 15.371], [3.818, 0.996, 17.987], [9.118, 1.022, 19.957], [1.251, 10.551, 13.378], [2.121, 6.773, 14.106], [7.527, 2.62, 18.154], [0.394, 10.702, 18.068]]}, "run_times": ["melt and quench of 2 cells with the learned potential PET-MAD, 64 runs (180 atoms): 2,544 to 5,465 s each on 4 vCPUs (AMD EPYC, Intel Xeon).", "r²SCAN relaxation, 127 runs (180 atoms): 558 to 12,392 s each on 16 vCPUs (AMD EPYC, Intel Xeon).", "HSE06 single point, 4 runs (180 atoms): 775 to 987 s each on 16 vCPUs (AMD EPYC, Intel Xeon)."]}